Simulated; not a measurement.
{"formula": "La2Au2Ga", "space_group": "P4/mbm", "property": "orbital make-up of the electronic states", "method": {"name": "r²SCAN, with Löwdin's projections of the states", "program": "our DFT code", "known_error": "In our tests on 61 crystals, our DFT code and VASP agreed within 0.05 eV on a centre and 1 point on a share nine times in ten, but another choice of orbitals often changes a share by 10 to 60% of itself, and typically moves a centre by 0.1 eV, or by 0.3 for an early metal's d and 0.7 for a metal's p."}, "notes": ["Our DFT code projects the states on free atoms' orbitals, made orthogonal by Löwdin's method, and our own script averages over energy, so counts and shares are approximate.", "A shell's centre is the mean energy of the middle 80% of its filled states, over all its element's atoms, and its marks are the means around their 10% and 90% points. Its count includes its share of the bonds, so a formally empty shell has one too.", "Energies are from the Fermi level, and states are counted down to −12 eV, or −17 for La 5d, Ga 4s and Ga 4p. A shell may have gaps between its marks, so its centre is a mean and needn't be a level. Weight in a distant band can pull a mark far out, and the centre too.", "Densities of states are of both spins, and are converged to about 5%, except beside narrow peaks and in dips. Those at the Fermi level are averaged over about 0.1 eV, so beside a steep edge they take in its tail.", "The rest of the states lies in shells that aren't named, such as most elements' outer s, or in no orbital, as between the atoms. Most metals' empty p shells aren't projected on, so their neighbours' counts and shares take in part of that weight.", "The d shell of La is wide enough to take in part of the neighbours' states, so its weight in the filled states and at the Fermi level can be too high.", "The f shell of La is empty in the free atom, so its count is mixed in from other states, and its weight in the filled states and at the Fermi level depends much on the projection.", "These states are calculated without spin–orbit coupling, which would split Au 5d."], "values": {"filled_shells": {"La 5d": {"electrons_per_atom": 2.2, "centre_eV": -2.57, "lower_mark_eV": -6.0, "upper_mark_eV": -0.2}, "La 4f": {"electrons_per_atom": 0.2, "centre_eV": -2.17, "lower_mark_eV": -5.4, "upper_mark_eV": -0.2}, "Au 5d": {"electrons_per_atom": 9.5, "centre_eV": -5.15, "lower_mark_eV": -6.0, "upper_mark_eV": -4.3}, "Ga 4s": {"electrons_per_atom": 1.4, "centre_eV": -5.69, "lower_mark_eV": -7.0, "upper_mark_eV": -2.7}, "Ga 4p": {"electrons_per_atom": 2.2, "centre_eV": -1.65, "lower_mark_eV": -4.9, "upper_mark_eV": -0.3}}, "states_at_the_fermi_level_per_eV_per_atom": 0.65, "mean_states_per_eV_per_atom_in_ranges_from_the_fermi_level": {"−1.5 to 0 eV": 0.62, "−0.3 to 0 eV": 0.73, "0 to 0.3 eV": 0.6, "0 to 1.5 eV": 0.73}, "shares_at_the_fermi_level_percent": {"La 5d": 53, "Ga 4p": 19, "La 4f": 7, "Au 5d": 4, "Ga 4s": 1, "the rest": 16}, "states_at_the_fermi_level_per_eV_per_atom_of_its_element": {"La 5d": 0.87, "La 4f": 0.11, "Au 5d": 0.06, "Ga 4s": 0.03, "Ga 4p": 0.62}}, "structure": {"cell": {"a": 8.016, "c": 4.017}, "sites": [["La", "4g", 0.1773, 0.6773, 0], ["Au", "4h", 0.3733, 0.8733, 0.5], ["Ga", "2b", 0, 0, 0.5]], "relaxed_in": "r²SCAN", "starting_structure": "a calculated one from the Alexandria database"}, "ground_state": {"method": "r²SCAN", "program": "our DFT code", "energy_above_hull_meV_per_atom": 104, "magnetic_order": "none"}, "notes_on_the_results": {"notes": ["Within 1.5 eV of the Fermi level the density of states, per eV and atom and averaged over about 0.1 eV, is highest (1.05) at the upper end of that range. Within 1.5 eV of the Fermi level it is lowest (0.24) at the lower end of that range."]}, "run_times": {"this_property": ["Our DFT code, r²SCAN single point with density of states (10 atoms, 225 k-points, 1,024-point k-mesh for the density of states): 23 s on 16 vCPUs (AMD EPYC)."]}}